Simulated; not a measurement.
{"formula": "BaAg2SnGe", "space_group": "I4mm", "property": "Bader charges", "method": {"name": "r²SCAN, with Bader's analysis of the density", "program": "our DFT code", "known_error": "In our tests on over 100 crystals, our DFT code's and VASP's mean charges of an element differed by 0.01 e in the median, and by about 0.3 e at most, in perchlorates, where our DFT code's match a calculation with all the electrons."}, "notes": ["A Bader charge is not an oxidation state: in a salt it's usually smaller, and in an alloy it also counts how the atoms share the space.", "Our own script averages the atoms' charges, and gives any maximum of the density on a bond between two like atoms of a non-metal or metalloid to those atoms.", "Electrons between the atoms, as in an electride, count as an atom's unless the density has a maximum there.", "The values leave out spin–orbit coupling."], "values": {"mean_charges_e": {"Ba": 1.28, "Ag": -0.3, "Sn": -0.21, "Ge": -0.46}, "mean_basin_volumes_Å3": {"Ba": 27.0, "Ag": 22.9, "Sn": 27.9, "Ge": 24.1}}, "structure": {"cell": {"a": 4.733, "c": 11.143}, "sites": [["Ba", "2a", 0, 0, 0], ["Ag", "4b", 0, 0.5, 0.2394], ["Sn", "2a", 0, 0, 0.3775], ["Ge", "2a", 0, 0, 0.6214]], "relaxed_in": "r²SCAN", "starting_structure": "a calculated one from the Open Quantum Materials Database"}, "ground_state": {"method": "r²SCAN", "program": "our DFT code", "energy_above_hull_meV_per_atom": 18, "magnetic_order": "none"}, "run_times": {"this_property": ["Our DFT code, r²SCAN single point with Bader charges (5 atoms, 864 k-points): 22 s on 4 vCPUs (AMD EPYC)."]}}